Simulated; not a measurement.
{"formula": "PbO", "space_group": "Pbcm", "property": "point defect", "of": {"defect": "F on O's site"}, "method": {"name": "HSE06 supercell at one k-point, with the atoms held where r²SCAN+rVV10 left them after a search in PBEsol, and corrected for its size", "program": "VASP 6.6.1, with our DFT code for the band gap and the permittivities, and pydefect 0.10.1 for the correction", "known_error": "Twenty donors' levels were 0.13 eV from measured ones on average, but the eight deeper than 0.1 eV were 0.3 off and the worst 1.2."}, "notes": ["Charges from +1 to −1 were calculated, in a supercell of 64 atoms whose images lie 11.1 Å apart. There, at one mean-value k-point, away from Γ, VASP relaxed ten defect structures with PBEsol, and then, with r²SCAN+rVV10, the best at each charge that the defect held. A relaxation stops, often at its first step in the second functional, once it is predicted to gain under 4 meV more in the first or 8 meV in the second, and that gain is counted. One that runs out of steps may have up to 50 meV left. The size correction (after Kumagai and Oba) uses a static permittivity of 9 to over 200 by axis.", "Only the nearest neighbours are listed, so longer bonds may be left out.", "A shallow level's depth isn't the hybrid's own, since the model takes its mass and permittivity from the study in r²SCAN. In such a compound of Pb, HSE06's gap may be too wide as well as too narrow, and the levels' depths err with it.", "The remaining notes are on the crystal's structure and ground state.", "The gap in r²SCAN+rVV10 is typically 20 to 30% too narrow, by our tests.", "With spin–orbit coupling a gap in r²SCAN+rVV10 is usually too narrow, so it needn't be nearer the real one than the gap without."], "structure": {"cell": {"a": 5.93, "b": 5.509, "c": 4.706}, "sites": [["Pb", "4d", 0.2298, 0.0109, 0.25], ["O", "4d", 0.1329, 0.407, 0.25]], "relaxed_in": "r²SCAN+rVV10", "starting_structure": "a measured one from the Crystallography Open Database"}, "values": {"host_band_gap_eV": 2.96, "stable_charges": [1, 0], "transition_levels": [{"charges": "+1/0", "above_valence_band_eV": 2.96, "below_conduction_band_eV": 0.0, "kind": "shallow donor"}]}, "ground_state": {"method": "r²SCAN+rVV10", "program": "our DFT code", "energy_above_hull_meV_per_atom": 0, "magnetic_order": "none"}, "notes_on_the_results": {"notes": ["VASP then ran HSE06 on four of the defect's structures and on the perfect cell, with the atoms held. Those are the states that were stable in r²SCAN or might become so, and the hybrid hasn't tested any other charge. The valence-band top is the perfect cell's highest level, moved by r²SCAN's step from its k-point to the true top, and the gap of 3.0 eV is HSE06's by our DFT code. These values leave out spin–orbit coupling, which narrows the ground state's gap by 0.12 eV.", "As the Fermi level rises through the gap, the defect's charge goes from +1 to 0. (+1/0) is shallow: no deeper state of its electron was found, and a hydrogen-like model with a calculated band mass of 0.35 free-electron masses binds it by under 0.01 eV. No negative state was found to be stable in the gap (though the crossing (+1/−1) lies only 0.01 eV inside the conduction band).", "Counting from the valence-band top, the study from r²SCAN+rVV10's energies, in the same gap, has (+1/−1) at 2.91 eV.", "At a charge of +1, it has 4 Pb at 2.33 to 2.61 Å, where O had 4 Pb at 2.23 to 2.46 Å."]}, "run_times": {"this_property": ["Our DFT code, r²SCAN single point, 2 runs (8 atoms): 4 s (240 k-points) and 5 s (72 k-points) on 4 vCPUs (AMD EPYC 9R45).", "Our DFT code, r²SCAN single point with band energies, 5 runs (8 atoms): from 4 s (72 k-points, bands at 15 k-points) to 12 s (72 k-points, bands at 49 k-points) on 4 vCPUs, summing to 36 s.", "Our DFT code, HSE06 single point with band energies (8 atoms, 64 k-points, bands at 5 k-points): 53 s on 16 vCPUs (AMD EPYC).", "Our DFT code, r²SCAN DFPT Γ-point phonons, permittivity and Born charges with their ground state (8 atoms, 96 k-points, further k-points of its own for the field's response): 20 s on 16 vCPUs (AMD EPYC).", "Our DFT code, r²SCAN DFPT Γ-point phonons with their ground state (8 atoms, 384 k-points): 33 s on 16 vCPUs (AMD EPYC).", "pydefect, finite-size charge corrections, 16 runs: 2 to 4 s each on 4 vCPUs (AMD EPYC), summing to 48 s.", "Its runs, timed or not, include those on the perfect crystal, and the semilocal search for the defect's structures."]}}